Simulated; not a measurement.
{"film": "amorphous In–Ga–Zn oxide (In:Ga:Zn = 1:2:1)", "defect": "one H in an oxygen vacancy", "method": "Plane-wave PAW DFT in VASP 6.6.1, with the potentials In_d, Ga_d_GW, Zn, O and H, at 450 eV, in a periodic amorphous cell of about 72 metal atoms, made self-consistent at the one k-point (¼, ¼, ¼). Each run begins with a rough one in PBEsol, which in a charged cell gives a BRMIX warning, as it starts from neutral atoms. Every run is a single point at a structure that r²SCAN relaxed in our DFT code, in a cell that a learned potential had quenched. A defect's structure is a minimum from a search about one site. It needn't be the lowest there, nor its charge the stable one. The cell has one defect for about 100 O, and a uniform background cancels any charge. Its O are matched to the perfect film's by the least movement, which also names any vacant site, and a distance from the defect is from the nearest of that site and its H. r²SCAN and LAK are meta-GGAs, and HSE06 is a screened hybrid. A shift is a core electron's binding energy, as XPS sees it, less its element's mean in the perfect cell. An initial-state shift has no hole, and is that of the depth of r²SCAN's 1s level, for the metals too. A shift with the hole comes from the cost in total energy of taking an electron from one atom's O 1s, In 3d, Ga 2p or Zn 2p shell and out of the cell, while the valence electrons relax, without spin, and the atoms and the other core electrons are held. That cost less the 1s level's depth is set against its mean over eight O, or two atoms of that metal, drawn at random from the perfect cell, and the difference is added to the initial-state shift. A defect's cell is aligned with the perfect one on the levels of the half of the atoms that lie furthest from the defect. The atoms described are any hydroxyl's O, the nearest metal to any H on metal and, where electrons are trapped, the nearby metal or pair of metals whose spheres gain most s electrons in r²SCAN. Beside an H, those must also match the metals that hold the electrons in our DFT code. If that leaves no O or no metal, the most changed one is added, which is that within 4 Å whose 1s level the defect moves most, up or down. In, Ga and Zn count as bonded to O within 2.65, 2.35 and 2.5 Å, and to H within 2.45, 2.2 and 2.25, and H to O within 1.3.", "film's_making": "The film is modelled by 8 cubic, periodic and stoichiometric cells of 171 atoms, with no surface and no hydrogen of their own. A learned potential cooled each from a melt, at 10 K/ps from 1,900 to 700 K, at no pressure. r²SCAN relaxed the cells to zero pressure, though a cube keeps a shear stress of about 1 GPa, and aged them: it put a vacancy (neutral, and +2) or a proton at each O, or a hydride beside each metal atom, relaxed, undid that and relaxed again, and kept any form that was over 0.04 eV lower with no O–O or metal–metal bond. A wider search can still find lower ones. A sputtered or ALD film isn't made so, and its structure may differ.", "known_errors": "An initial-state shift can have the wrong sign beside a defect: in our first 450 or so defects, r²SCAN's hole added 0.4 to 1.0 eV at a hydroxyl, and took 0.3 to 1.0 eV from a metal with trapped electrons, 0.2 ± 0.1 from a hydride's metal and 0.1 ± 0.2 from an O beside a vacancy. Beside a charged defect that was alone, with no free carriers, the shifts would be roughly 0.2 eV higher for each positive charge and lower for each negative one, which can be 100% of them, and that isn't added. The few drawn atoms leave the zero of the shifts with a hole unsure by about 0.04 eV, or 8% of a shift of 0.5 eV. In five defects' cells, a cutoff of 600 eV or four k-points moved r²SCAN's shifts by at most 0.01 eV, or 2% of their mean size. Between gases, such shifts were within about 5% of those of PySCF with all electrons, though each metal had only two or three gases. No larger cell was tried, and no second code has repeated a film.", "lab_check": "Against hydroxyls' measured O 1s shifts in eight crystalline hydroxides and oxyhydroxides, r²SCAN's were 14% (0.16 eV) off on average, mostly too small, which passes our bar of 25%. LAK's and HSE06's were 12% off. In amorphous InGaZnO₄, ZnGa₂O₄ and ZnAl₂O₄, seven separations of O 1s from a metal's line, less the same in that metal's own oxide, were 92% (0.23 eV) off in r²SCAN, which misses that bar, though the sources themselves scatter by 0.1 to 0.3 eV. The shifts of metal–metal bonds in GaSe and InSe had the right sign and were 33% too small, but are too few for a test. No shift at a vacancy or a hydride was checked.", "series": "XPS shifts: single H atoms in oxygen vacancies in amorphous In–Ga–Zn oxide (In:Ga:Zn = 1:2:1)", "cell": {"name": "cell 2, site 126", "atoms_with_no_defect": "In18 Ga36 Zn18 O99", "side_Å": 12.88, "film's_density_g/cm³": 5.66}, "charge": "−1", "hydrogen_is": "H on metal", "metals_about_the_vacant_site_in_the_perfect_film": "In2Ga", "atoms_within_4_Å_of_the_defect_or_described_below,_by_their_numbers_in_this_cell,_xyz_in_Å": "the vacant site: -1.02 0.06 -1.68; H 170: 0.00 0.00 0.00; Ga 38: -2.02 0.49 -2.79; In 11: -0.80 -1.75 -2.00; In 16: 1.85 0.11 -0.35; In 12: -0.59 1.92 -0.43; O 130: -1.50 2.19 -2.31; O 83: 1.48 2.01 0.80; O 79: 1.44 -2.02 -1.15; O 117: 1.23 1.88 -1.62; O 109: -2.23 1.65 0.82; O 151: -1.82 0.29 -4.69; O 162: -2.84 -2.42 -2.51; O 133: -3.89 0.37 -3.05; Zn 65: 1.30 1.51 -3.48; O 84: 3.22 -0.53 1.07; O 169: 1.06 -0.09 -4.52; O 85: 0.69 0.95 3.34; O 155: -0.42 -2.75 -3.86; Zn 63: -4.34 -1.47 -1.86; O 136: -0.80 -3.51 -0.79; Ga 33: 1.15 2.60 2.49; O 123: -1.30 -1.31 3.30; O 125: 3.22 -0.09 -2.08; O 142: -4.66 0.14 -0.47; In 2: 1.00 -3.79 0.15; O 131: -0.69 3.88 0.33; Ga 29: -3.87 0.82 1.02; Ga 28: 2.14 3.32 -0.62", "about_this_form": ["A wider search in r²SCAN has since found a lower form at this site and charge.", "Its H is bonded as at charge +1, and metals nearby trap the two further electrons. Except in Ga-rich films with no In, such forms nearly always lie over their site's form at +1 in HSE06, even with the Fermi level at the conduction edge."], "atoms": [{"line": "O 1s of atom 117", "is": "the most changed O within 4 Å", "neighbours_(and_how_many_O_each_metal_has)": "Zn at 1.90 Å (4 O), Ga at 1.98 Å (5 O), In at 2.16 Å (5 O), In at 2.26 Å (5 O)", "from_the_defect_Å": 2.76, "in_the_perfect_film": "Ga at 1.86 Å (4 O), Zn at 1.93 Å (4 O), In at 2.21 Å (6 O), In at 2.24 Å (5 O)", "moved_from_there_Å": 0.05, "initial-state_shift_in_r²SCAN_eV": -0.15, "of_which_the_change_from_the_perfect_film_eV": -0.54, "shift_with_the_hole_eV": {"r²SCAN": -0.26, "LAK": -0.28, "HSE06": -0.29}}, {"line": "In 3d of atom 16", "is": "the nearest metal to an H on metal", "neighbours": "O at 2.07, 2.22, 2.25, 2.26 and 2.31 Å; H at 1.88 Å; nearest metal Ga at 2.97 Å", "from_the_defect_Å": 1.88, "in_the_perfect_film": "O at 2.07, 2.10, 2.17, 2.20 and 2.24 Å; nearest metal Ga at 2.94 Å", "moved_from_there_Å": 0.15, "initial-state_shift_in_r²SCAN_eV": 0.27, "of_which_the_change_from_the_perfect_film_eV": -0.08, "shift_with_the_hole_eV": {"r²SCAN": 0.1, "LAK": 0.11, "HSE06": 0.08}}, {"line": "In 3d of atom 11", "is": "a metal with a share of the trapped electrons", "neighbours": "O at 2.14, 2.15, 2.21 and 2.41 Å; nearest metal Ga at 2.67 Å", "from_the_defect_Å": 1.85, "in_the_perfect_film": "O at 2.06, 2.10, 2.11, 2.15 and 2.16 Å; nearest metal Ga at 3.08 Å", "moved_from_there_Å": 0.32, "s_electrons_gained_in_r²SCAN": 0.13, "initial-state_shift_in_r²SCAN_eV": 0.19, "of_which_the_change_from_the_perfect_film_eV": 0.36, "shift_with_the_hole_eV": {"r²SCAN": -0.26, "LAK": -0.28, "HSE06": -0.3}}, {"line": "Ga 2p of atom 38", "is": "a metal with a share of the trapped electrons", "neighbours": "O at 1.84, 1.90 and 1.92 Å; nearest metal In at 2.67 Å", "from_the_defect_Å": 1.55, "in_the_perfect_film": "O at 1.83, 1.86, 1.86 and 1.89 Å; nearest metal In at 2.88 Å", "moved_from_there_Å": 0.44, "s_electrons_gained_in_r²SCAN": 0.08, "initial-state_shift_in_r²SCAN_eV": 0.22, "of_which_the_change_from_the_perfect_film_eV": 0.16, "shift_with_the_hole_eV": {"r²SCAN": -0.34, "LAK": -0.4, "HSE06": -0.35}}], "other_atoms_within_4_Å": {"columns": "the atom (and its neighbours), its distance from the defect in Å, its initial-state shift in r²SCAN, and the change in that from the perfect film, in eV", "rows": ["In 12 (5 O and 1 H, was 6 O) 2.05 -0.12 0.62", "O 130 (InGaZn) 2.27 -0.23 0.28", "O 83 (In2Ga2, was In2Ga) 2.62 -0.19 0.18", "O 79 (In3Ga, was In2Ga) 2.74 0.35 -0.05", "O 109 (In2Ga) 2.89 -0.20 0.14", "O 151 (In2Ga2) 3.13 0.60 -0.09", "O 162 (InGaZn) 3.19 -0.63 -0.19", "O 133 (In2GaZn) 3.20 0.02 -0.12", "Zn 65 (4 O) 3.28 -0.29 -0.07", "O 84 (InGaZn) 3.43 -0.01 -0.01", "O 169 (InGaZn) 3.54 -0.39 -0.01", "O 85 (Ga3) 3.54 0.23 0.45", "O 155 (In2GaZn) 3.61 -0.05 -0.06", "Zn 63 (5 O) 3.66 -0.10 -0.09", "O 136 (In2Ga) 3.69 0.31 -0.17", "Ga 33 (4 O, was 5 O) 3.78 -0.21 0.04", "O 123 (Ga3) 3.78 0.79 -0.04", "O 125 (InGa2) 3.83 0.01 0.03", "O 142 (In2GaZn) 3.83 -0.01 -0.05", "In 2 (5 O, was 4 O) 3.92 0.38 0.10", "O 131 (In2Ga) 3.96 -0.52 0.14", "Ga 29 (4 O) 3.99 -0.05 0.08", "Ga 28 (5 O, was 4 O) 4.00 -0.12 -0.16"]}, "initial-state_shifts_in_r²SCAN_of_the_cell's_98_O": {"mean_change_from_the_perfect_film_of_the_17_within_4_Å_eV": -0.01, "greatest_eV": {"here": 0.89, "at_the_same_sites_in_the_perfect_film": 0.82}, "number_over_+0.8_eV": {"here": 2, "at_the_same_sites_in_the_perfect_film": 1}}, "rough_addition_to_the_shifts_beside_the_defect_if_it_were_alone,_with_no_background_or_free_carriers,_as_a_point_charge_in_the_film's_calculated_static_permittivity_eV": -0.21, "mean_seconds_for_one_hole_on_16_vCPUs,_with_the_last_two_starting_from_r²SCAN's_orbitals": {"the start in PBEsol": 302, "r²SCAN": 534, "LAK": 652, "HSE06": 3291}, "run_times": ["r²SCAN ground state, with core levels and field gradients, in VASP, 2 runs (171 atoms): 492 to 745 s each on 16 vCPUs (AMD EPYC).", "single points with a core hole in r²SCAN, then LAK, then HSE06, in VASP, 4 runs (171 atoms): 3,772 to 5,296 s each on 16 vCPUs (AMD EPYC, Intel Xeon).", "LAK ground state, with core levels and field gradients, in VASP (171 atoms): 793 s on 16 vCPUs (Intel Xeon).", "HSE06 ground state, with core levels and field gradients, in VASP (171 atoms): 2,654 s on 16 vCPUs (AMD EPYC)."]}